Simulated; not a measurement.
{"molecule": "Hf(MeCp)2(OMe)", "what": "How methoxobis(methylcyclopentadienyl)hafnium ionises, takes up an electron and breaks into ions, in the gas", "formula": "C13H17HfO", "ligands": {"MeCp": "methylcyclopentadienyl", "OMe": "methoxo"}, "about": "Each species is calculated as one molecule in vacuum, in its lowest form found. Molecules are chosen to fill series, and some have never been made.", "series": ["The ions of Hf(OMe)X2, in the gas", "The ions of Hf(MeCp)ₙ(OMe), in the gas", "Ions by the loss of X from Hf(OMe)X2, in the gas", "Ions by the loss of OMe from Hf(OMe)X2, in the gas", "Ions by the loss of OMe from Hf(MeCp)ₙ(OMe), in the gas"], "method": {"program": "PySCF 2.15.1, with density fitting. Our own code converges most of its orbitals, by direct minimisation, moves the atoms, and does some of its sums in a faster order.", "structures": "Relaxed in ωB97X-D3(BJ) and def2-TZVP (def2-SVP on C and H past 12 atoms), with core potentials beyond Kr, and with diffuse s and p functions for an anion. Differences of its forces gave the harmonic vibrations. Hirshfeld's charges and spins rest on spherical, spin-restricted Hartree–Fock atoms in their ground configurations, with fractional fillings.", "search": "A neutral's shapes, conformers and spins were searched with the learned potential OrbMol-v2, and then with DFT. Each ion was relaxed in its likely spins, first in def2-SVP, from the neutral's structure, from forms that the potential proposed and, with up to 8 atoms, from stretched and bent ones. It's the lowest form that any start reached, even if its bonds changed. Other isomers weren't searched for, and may lie lower.", "energies": "Differences of single points on those structures, with all electrons and scalar relativity (X2C), in x2c-TZVPPall with diffuse s, p and d functions (on H, x2c-TZVPall with a diffuse s). Each electronic state is the lowest found in ωB97X-D3(BJ), and the other methods start from it. Open shells are unrestricted, and so is a singlet where that was found to lower it. The main method is ωB97M-V, whose VV10 term is added after convergence, and B2GP-PLYP is a double hybrid. Each species has the spin that is lowest in ωB97M-V, unless all three other functionals put another lower. PBE0, and r²SCAN more so, tend to spread a hole or an extra electron too widely, which makes such ions too stable. An anion counts only if it holds its electron, in ωB97M-V and at its own structure, since the energy of one that doesn't depends on the basis.", "shared_terms": "Every method's value includes the same spin–orbit shift, from two-component X2C with Boettger's screening, in a split-valence basis, with 30% exact and 70% non-collinear Slater exchange, whose spin part is scaled where a transition metal's spin would otherwise change. In tests that scaling itself lowered a state by up to 0.14 eV (2% of an ionisation energy), and which states had it isn't recorded. The shift can also miss much of a degenerate level's lowering, which matters most in small radicals of heavy metals. Adiabatic values and thresholds are for 0 K, with the same unscaled zero-point energies. Vertical ones have none. An affinity is positive where the anion lies below the neutral.", "neutrals_whose_search_was_refined_in_PBE0-D3(BJ)_in_dft": ["Hf(MeCp)2(OMe)", "MeCp", "OCH3"]}, "checks_against_measurements": ["On 24 measured vertical ionisation energies of transition metals' compounds (d⁰ and d¹⁰ halides and oxides, metallocenes and two carbonyls), ωB97M-V is off by a mean of 0.22 eV (2.3%), which passes the limit of 5% that was set beforehand, as do its trends. It had no case like this one, so this counts as unchecked.", "On 23 measured adiabatic ionisation energies of transition metals' compounds (small oxides, carbonyls, Cp compounds and three monofluorides), ωB97M-V is off by a mean of 0.22 eV (2.9%), which passes the limit of 5% that was set beforehand, as do its trends. It had no case like this one, so this counts as unchecked.", "On 36 measured adiabatic electron affinities of transition metals' compounds (mostly oxides and carbonyls, with only two halides), ωB97M-V is off by a mean of 0.20 eV (9.8%), which passes the limit of 12% that was set beforehand, as do its trends. It had no case like this one, so this counts as unchecked.", "On 14 measured vertical detachment energies (two thirds of them of metal halides' closed-shell anions), ωB97M-V is off by a mean of 0.13 eV (2.7%), but that is too few to judge. It gave no value for 1 more. Its mean signed error is -2.0%, and its largest is 0.22 eV. Its differences between related molecules are 17% off, and 5 of the 5 that are clearly not zero have the right sign. The other methods' mean errors are PBE0-D3(BJ) 11.1% on 14, r²SCAN-D4 15.0% on 14, B2GP-PLYP-D3(BJ) 5.4% on 14, CCSD(T) 1.2% on 14.", "On 16 measured thresholds of dissociative ionisation (of halomethanes, three hydrides and three carbonyls), ωB97M-V is off by a mean of 0.25 eV (2.1%), which passes the limit of 3% that was set beforehand, as do its trends. It had no case like this one, so this counts as unchecked.", "Vertical affinities and the other thresholds have no check of their own."], "check_of_the_search": "120 of these molecules, of up to 25 atoms, were drawn at random and calculated again from other starts, with twice the search. Of 63 main-group ones, 59 kept their ionisation energies and adiabatic affinity within 0.05 eV (about 0.5% of an ionisation energy), and in 1 a value changed by over 0.2 eV or only one search found the ion. Of 57 with a transition metal, 54 kept their ionisation energies and adiabatic affinity within 0.05 eV (about 0.5% of an ionisation energy), and in none a value changed by over 0.2 eV or only one search found the ion.", "check_in_a_second_code": "Psi4 1.11 repeated ωB97M-V's single points for 56 small molecules drawn at random, from its own first guess and with no search for the electronic state. Of 99 adiabatic ionisation energies and affinities, 88 agree within 0.02 eV (about 0.2% of an ionisation energy, or 1% of an affinity), and 9 differ by over 0.1 eV. In 8 of those Psi4's total energies are the higher, as they would be if it stopped in a higher state. The median difference is 0.3 meV. ", "doubts": ["Some of these results are doubtful; see the notes after them."], "ionisation": {"vertical_ionisation_energy": {"eV": {"ωB97M-V": 5.32, "PBE0-D3(BJ)": 5.35, "r²SCAN-D4": 5.44, "B2GP-PLYP-D3(BJ)": 5.28}, "agreement": "They agree on its sign, and span 0.16 eV (3% of ωB97M-V's).", "of_which_eV": {"spin–orbit": 0.0}}, "adiabatic_ionisation_energy": {"eV": {"ωB97M-V": 5.25, "PBE0-D3(BJ)": 5.28, "r²SCAN-D4": 5.37, "B2GP-PLYP-D3(BJ)": 5.22}, "agreement": "They agree on its sign, and span 0.15 eV (3% of ωB97M-V's).", "of_which_eV": {"zero-point": 0.05, "spin–orbit": -0.01}}, "the_ion's_relaxation_from_the_neutral's_structure_in_ωB97M-V_eV": -0.11, "the_orbital_that_is_emptied_in_ωB97M-V": {"percent_on": {"Hf 5d": 68, "Hf 6s": 16, "C 2p": 12}, "rms_radius_Å": 1.8, "without_that_electron_it_is_a": "singlet"}}, "attachment": {"adiabatic_electron_affinity": {"eV": {"ωB97M-V": 0.01, "PBE0-D3(BJ)": 0.05, "r²SCAN-D4": 0.1, "B2GP-PLYP-D3(BJ)": 0.14}, "agreement": "They leave its sign open, as one is within 0.05 eV of zero, and span 0.13 eV.", "of_which_eV": {"zero-point": 0.11, "spin–orbit": 0.0}}, "anion's_vertical_detachment_energy": {"eV": {"ωB97M-V": 0.14, "PBE0-D3(BJ)": 0.17, "r²SCAN-D4": 0.21, "B2GP-PLYP-D3(BJ)": 0.27}, "agreement": "They agree on its sign, and span 0.13 eV (93% of ωB97M-V's).", "of_which_eV": {"spin–orbit": 0.01}}, "the_extra_electron's_orbital_in_the_relaxed_anion_in_ωB97M-V": {"percent_on": {"Hf 5d": 55, "C 2p": 26, "Hf 6s": 13}, "rms_radius_Å": 2.2, "without_that_electron_it_is_a": "doublet"}, "notes": ["At the neutral's structure, Hf(MeCp)2(OMe)⁻ isn't bound in these calculations, so no vertical affinity is given."]}, "breaking": {"a_threshold_is": "The least energy that an electron has to bring, for two parts at rest in their lowest forms. An ion can appear later than that, since no barrier or rate of breaking is calculated, and attachment happens only at the molecule's resonances, which aren't calculated either. A negative threshold means that the step gives out energy. To break a bond into neutrals or an ion pair, an electron usually has to excite the molecule first, which can take several eV more than the energy given. Only the breaks that are listed were calculated, and another, such as one within a ligand or the loss of H2 or HX, may need less.", "breaks": [{"parts": [{"species": "Hf(MeCp)(OMe)", "name": "methoxo(methylcyclopentadienyl)hafnium", "spins": {"Hf(MeCp)(OMe)": "singlet"}, "notes": ["Its ions weren't calculated here."]}, {"species": "MeCp", "name": "methylcyclopentadienyl radical", "spins": {"MeCp": "doublet", "MeCp⁺": "triplet", "MeCp⁻": "singlet"}, "in_ωB97M-V_eV": {"adiabatic ionisation energy": 8.0, "adiabatic electron affinity": 1.6}}], "thresholds": [{"bond dissociation energy at 0 K": "Hf(MeCp)2(OMe) → Hf(MeCp)(OMe) + MeCp", "eV": {"ωB97M-V": 4.33, "PBE0-D3(BJ)": 4.35, "r²SCAN-D4": 4.34, "B2GP-PLYP-D3(BJ)": 4.56}, "agreement": "They agree on its sign, and span 0.23 eV (5% of ωB97M-V's).", "of_which_eV": {"zero-point": -0.14, "spin–orbit": -0.03}}, {"dissociative ionisation": "e⁻ + Hf(MeCp)2(OMe) → Hf(MeCp)(OMe) + MeCp⁺ + 2 e⁻", "eV": {"ωB97M-V": 12.33, "PBE0-D3(BJ)": 12.25, "r²SCAN-D4": 12.18, "B2GP-PLYP-D3(BJ)": 12.44}, "agreement": "They agree on its sign, and span 0.26 eV (2% of ωB97M-V's).", "of_which_eV": {"zero-point": -0.11, "spin–orbit": -0.03}, "dissociation_energy_of_Hf(MeCp)2(OMe)⁺_into_these_in_ωB97M-V_eV": 7.08}, {"dissociative attachment": "e⁻ + Hf(MeCp)2(OMe) → Hf(MeCp)(OMe) + MeCp⁻", "eV": {"ωB97M-V": 2.73, "PBE0-D3(BJ)": 2.81, "r²SCAN-D4": 2.83, "B2GP-PLYP-D3(BJ)": 2.91}, "agreement": "They agree on its sign, and span 0.18 eV (7% of ωB97M-V's).", "of_which_eV": {"zero-point": -0.16, "spin–orbit": -0.03}, "dissociation_energy_of_Hf(MeCp)2(OMe)⁻_into_these_in_ωB97M-V_eV": 2.73}]}, {"parts": [{"species": "Hf(MeCp)2", "name": "bis(methylcyclopentadienyl)hafnium", "spins": {"Hf(MeCp)2": "triplet", "Hf(MeCp)2⁺": "doublet", "Hf(MeCp)2⁻": "quartet"}, "in_ωB97M-V_eV": {"adiabatic ionisation energy": 5.05, "adiabatic electron affinity": 0.1}}, {"species": "OCH3", "name": "methoxy radical", "spins": {"OCH3": "doublet", "OCH3⁺": "singlet", "OCH3⁻": "singlet"}, "in_ωB97M-V_eV": {"adiabatic ionisation energy, to OCH3⁺ (rearranged)": 7.17, "adiabatic electron affinity": 1.46}, "notes": ["OCH3⁺ has 1 stretched or broken C–H bond (1.89 Å) and 1 new O–H contact at a bonding distance (0.98 Å).", "In the search's def2-SVP, the lowest form with the neutral's bonds is a triplet 3.5 eV higher, which may not be a minimum."]}], "thresholds": [{"bond dissociation energy at 0 K": "Hf(MeCp)2(OMe) → Hf(MeCp)2 + OCH3", "eV": {"ωB97M-V": 5.12, "PBE0-D3(BJ)": 4.88, "r²SCAN-D4": 4.93, "B2GP-PLYP-D3(BJ)": 5.2}, "agreement": "They agree on its sign, and span 0.32 eV (6% of ωB97M-V's).", "of_which_eV": {"zero-point": -0.16, "spin–orbit": -0.04}}, {"dissociative ionisation": "e⁻ + Hf(MeCp)2(OMe) → Hf(MeCp)2⁺ + OCH3 + 2 e⁻", "eV": {"ωB97M-V": 10.18, "PBE0-D3(BJ)": 10.0, "r²SCAN-D4": 10.13, "B2GP-PLYP-D3(BJ)": 10.32}, "agreement": "They agree on its sign, and span 0.32 eV (3% of ωB97M-V's).", "of_which_eV": {"zero-point": -0.12, "spin–orbit": -0.01}, "dissociation_energy_of_Hf(MeCp)2(OMe)⁺_into_these_in_ωB97M-V_eV": 4.93}, {"dissociative ionisation": "e⁻ + Hf(MeCp)2(OMe) → Hf(MeCp)2 + OCH3⁺ (rearranged) + 2 e⁻", "eV": {"ωB97M-V": 12.3, "PBE0-D3(BJ)": 12.24, "r²SCAN-D4": 12.37, "B2GP-PLYP-D3(BJ)": 12.38}, "agreement": "They agree on its sign, and span 0.14 eV (1% of ωB97M-V's).", "of_which_eV": {"zero-point": -0.05, "spin–orbit": -0.04}, "dissociation_energy_of_Hf(MeCp)2(OMe)⁺_into_these_in_ωB97M-V_eV": 7.05}, {"dissociative attachment": "e⁻ + Hf(MeCp)2(OMe) → Hf(MeCp)2⁻ + OCH3", "eV": {"ωB97M-V": 5.03, "PBE0-D3(BJ)": 4.58, "r²SCAN-D4": 4.56, "B2GP-PLYP-D3(BJ)": 5.0}, "agreement": "They agree on its sign, and span 0.47 eV (9% of ωB97M-V's).", "of_which_eV": {"zero-point": -0.22, "spin–orbit": 0.01}, "dissociation_energy_of_Hf(MeCp)2(OMe)⁻_into_these_in_ωB97M-V_eV": 5.04}, {"dissociative attachment": "e⁻ + Hf(MeCp)2(OMe) → Hf(MeCp)2 + OCH3⁻", "eV": {"ωB97M-V": 3.66, "PBE0-D3(BJ)": 3.5, "r²SCAN-D4": 3.54, "B2GP-PLYP-D3(BJ)": 3.7}, "agreement": "They agree on its sign, and span 0.20 eV (5% of ωB97M-V's).", "of_which_eV": {"zero-point": -0.19, "spin–orbit": -0.04}, "dissociation_energy_of_Hf(MeCp)2(OMe)⁻_into_these_in_ωB97M-V_eV": 3.67}, {"ion pair": "e⁻ + Hf(MeCp)2(OMe) → Hf(MeCp)2⁺ + OCH3⁻ + e⁻", "eV": {"ωB97M-V": 8.72, "PBE0-D3(BJ)": 8.62, "r²SCAN-D4": 8.74, "B2GP-PLYP-D3(BJ)": 8.82}, "agreement": "They agree on its sign, and span 0.20 eV (2% of ωB97M-V's).", "of_which_eV": {"zero-point": -0.15, "spin–orbit": -0.01}}]}], "notes": ["Some or all of the channels that give an ion of Hf(MeCp)(OMe) are missing here, and they may need much less than those given."]}, "structures": [{"species": "Hf(MeCp)2(OMe)", "spin": "doublet", "⟨S²⟩_in_ωB97M-V": 0.75, "in_ωB97X-D3(BJ)": {"parts": [{"part": "Hf", "count": 1, "Hirshfeld_charge_e": 0.43, "Hirshfeld_spin": 0.72}, {"part": "MeCp", "count": 1, "distances_Å": {"Hf–C": [2.463, 2.497, 2.498, 2.501, 2.504]}, "Hirshfeld_charge_e": -0.1, "Hirshfeld_spin": 0.13}, {"part": "MeCp", "count": 1, "distances_Å": {"Hf–C": [2.462, 2.474, 2.479, 2.491, 2.514]}, "Hirshfeld_charge_e": -0.08, "Hirshfeld_spin": 0.14}, {"part": "OMe", "count": 1, "distances_Å": {"Hf–O": 1.959}, "Hirshfeld_charge_e": -0.25, "Hirshfeld_spin": 0.01}], "angles_degrees": {"MeCp–Hf–MeCp": [136], "MeCp–Hf–O": [112]}, "zero_point_energy_eV": 7.256, "atoms_Å": "Hf 0.000 0.000 0.000; C 0.805 2.238 -0.784; C 0.935 1.356 -1.881; C 0.177 1.429 -3.176; C 1.900 0.365 -1.524; C 2.391 0.682 -0.224; C 1.693 1.820 0.248; H 0.112 3.078 -0.729; H 0.734 2.016 -3.924; H 0.008 0.424 -3.592; H -0.806 1.899 -3.028; H 2.263 -0.430 -2.175; H 3.159 0.130 0.317; H 1.834 2.313 1.210; C 0.691 -2.217 0.866; C -0.729 -2.276 0.780; C -1.523 -3.177 -0.125; C -1.248 -1.332 1.695; C -0.165 -0.684 2.360; C 1.035 -1.260 1.860; H 1.386 -2.839 0.301; H -1.717 -4.146 0.363; H -2.493 -2.729 -0.382; H -0.981 -3.374 -1.062; H -2.307 -1.108 1.836; H -0.246 0.053 3.158; H 2.044 -1.004 2.180; C -3.085 0.075 -1.105; O -1.730 0.273 -0.878; H -3.609 1.040 -1.240; H -3.250 -0.527 -2.019; H -3.573 -0.453 -0.262"}}, {"species": "Hf(MeCp)2(OMe)⁺", "spin": "singlet", "spins_relaxed": ["singlet", "triplet"], "starts_relaxed": {"by the learned potential": 60, "by DFT": 6}, "in_ωB97X-D3(BJ)": {"parts": [{"part": "Hf", "count": 1, "Hirshfeld_charge_e": 0.76}, {"part": "MeCp", "count": 2, "distances_Å": {"Hf–C": [2.455, 2.457, 2.466, 2.478, 2.495]}, "Hirshfeld_charge_e": 0.18}, {"part": "OMe", "count": 1, "distances_Å": {"Hf–O": 1.902}, "Hirshfeld_charge_e": -0.13}], "angles_degrees": {"MeCp–Hf–MeCp": [134], "MeCp–Hf–O": [113]}, "zero_point_energy_eV": 7.305, "atoms_Å": "Hf 0.000 0.000 0.000; C 0.642 2.338 -0.401; C 0.738 1.704 -1.666; C -0.077 2.019 -2.886; C 1.757 0.714 -1.558; C 2.334 0.792 -0.256; C 1.636 1.786 0.467; H -0.053 3.143 -0.150; H 0.447 2.770 -3.498; H -0.231 1.126 -3.509; H -1.058 2.431 -2.613; H 2.086 0.055 -2.365; H 3.160 0.185 0.114; H 1.836 2.099 1.492; C -0.458 -2.261 0.855; C -1.238 -1.387 1.648; C -2.737 -1.350 1.732; C -0.326 -0.549 2.367; C 1.001 -0.960 2.064; C 0.927 -1.992 1.101; H -0.854 -3.019 0.176; H -3.076 -1.942 2.596; H -3.114 -0.325 1.864; H -3.195 -1.778 0.830; H -0.608 0.222 3.087; H 1.913 -0.533 2.481; H 1.772 -2.527 0.664; C -2.827 -0.131 -1.711; O -1.606 -0.016 -1.020; H -2.762 0.369 -2.691; H -3.076 -1.193 -1.868; H -3.633 0.339 -1.126"}}, {"species": "Hf(MeCp)2(OMe)⁻", "spin": "singlet", "spins_relaxed": ["singlet", "triplet"], "starts_relaxed": {"by the learned potential": 60, "by DFT": 6}, "in_ωB97X-D3(BJ)": {"parts": [{"part": "Hf", "count": 1, "Hirshfeld_charge_e": 0.34}, {"part": "MeCp", "count": 1, "distances_Å": {"Hf–C": [2.42, 2.423, 2.459, 2.526, 2.536]}, "Hirshfeld_charge_e": -0.49}, {"part": "MeCp", "count": 1, "distances_Å": {"Hf–C": [2.381, 2.411, 2.428, 2.542, 2.547]}, "Hirshfeld_charge_e": -0.51}, {"part": "OMe", "count": 1, "distances_Å": {"Hf–O": 2.024}, "Hirshfeld_charge_e": -0.34}], "angles_degrees": {"MeCp–Hf–MeCp": [139], "MeCp–Hf–O": [110, 111]}, "zero_point_energy_eV": 7.145, "atoms_Å": "Hf 0.000 0.000 0.000; C 0.650 2.308 -0.825; C 0.970 1.411 -1.856; C 0.308 1.338 -3.203; C 1.943 0.477 -1.361; C 2.256 0.885 -0.012; C 1.408 1.987 0.342; H -0.143 3.057 -0.877; H 1.034 1.498 -4.020; H -0.159 0.348 -3.346; H -0.486 2.095 -3.292; H 2.490 -0.245 -1.966; H 3.027 0.448 0.620; H 1.431 2.559 1.268; C 0.569 -2.247 0.664; C -0.861 -2.263 0.790; C -1.788 -3.044 -0.099; C -1.236 -1.337 1.773; C -0.072 -0.710 2.320; C 1.056 -1.328 1.671; H 1.158 -2.970 0.100; H -1.557 -4.123 -0.065; H -2.838 -2.909 0.201; H -1.687 -2.711 -1.147; H -2.268 -1.061 2.006; H -0.048 -0.051 3.187; H 2.101 -1.162 1.924; C -3.131 0.014 -1.006; O -1.782 0.264 -0.923; H -3.714 0.947 -1.172; H -3.375 -0.670 -1.850; H -3.541 -0.458 -0.086"}}], "notes_on_the_results": {"doubts": ["In ωB97M-V, Hf(MeCp)(OMe) is a mixture of spins (⟨S²⟩ is 0.25, against 0.00 for a pure singlet), and no energy is corrected for that.", "The methods disagree on the spin of MeCp⁺: the singlet is lower in ωB97M-V, by up to 0.04 eV. The relaxed MeCp⁺ is taken as the triplet in every method.", "The singlet of Hf(MeCp)2 lies too close to its triplet to be sure of its spin.", "Hf(MeCp)2(OMe)⁻ holds its electron so weakly that more diffuse functions might bind it markedly more."]}, "run_times": ["ωB97X-D3(BJ) relaxations of a neutral species, with its vibrations, and its single points in four functionals and with spin–orbit coupling, and its ions at that structure, its Hartree–Fock orbitals and its dipole in small fields, in PySCF (32 atoms): 2,597 s on 32 vCPUs (AMD EPYC).", "search over the ions' shapes, conformers and spins, with the learned potential OrbMol-v2, 4 runs (5 to 32 atoms): 34 to 1,212 s each on 4 vCPUs (AMD EPYC).", "ωB97X-D3(BJ) relaxations of a cation, with its vibrations, and its single points in four functionals and with spin–orbit coupling, in PySCF (32 atoms): 2,862 s on 32 vCPUs (AMD EPYC).", "ωB97X-D3(BJ) relaxations of an anion, with its vibrations, and its single points in four functionals and with spin–orbit coupling, in PySCF (32 atoms): 4,496 s on 32 vCPUs (AMD EPYC).", "search over shapes, conformers and spins, with the learned potential OrbMol-v2, 2 runs (19 to 27 atoms): 109 to 365 s each on 4 vCPUs (AMD EPYC).", "ωB97X-D3(BJ) relaxations of a neutral species, with its vibrations, and its single points in four functionals and with spin–orbit coupling, in PySCF (19 atoms): 1,995 s on 8 vCPUs (Intel Xeon).", "ωB97X-D3(BJ) relaxations of a neutral species, with its vibrations, and its single points in four functionals and with spin–orbit coupling, and its ions at that structure, its Hartree–Fock orbitals and its dipole in small fields, in PySCF, 2 runs (5 to 13 atoms): 64 to 669 s each on 4 vCPUs (AMD EPYC).", "ωB97X-D3(BJ) relaxations of a cation, with its vibrations, and its single points in four functionals and with spin–orbit coupling, in PySCF, 2 runs (5 to 13 atoms): 71 to 481 s each on 4 vCPUs (AMD EPYC).", "ωB97X-D3(BJ) relaxations of an anion, with its vibrations, and its single points in four functionals and with spin–orbit coupling, in PySCF, 2 runs (5 to 13 atoms): 70 to 534 s each on 4 vCPUs (AMD EPYC).", "ωB97X-D3(BJ) relaxations of a neutral species, with its vibrations, and its single points in four functionals and with spin–orbit coupling, and its ions at that structure, its Hartree–Fock orbitals and its dipole in small fields, in PySCF (27 atoms): 5,405 s on 16 vCPUs (AMD EPYC).", "ωB97X-D3(BJ) relaxations of a cation, with its vibrations, and its single points in four functionals and with spin–orbit coupling, in PySCF (27 atoms): 4,716 s on 16 vCPUs (AMD EPYC).", "ωB97X-D3(BJ) relaxations of an anion, with its vibrations, and its single points in four functionals and with spin–orbit coupling, in PySCF (27 atoms): 5,825 s on 16 vCPUs (AMD EPYC)."]}